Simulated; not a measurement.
{"formula": "La6CoSn2", "space_group": "Fm-3m", "property": "Bader charges", "method": {"name": "r²SCAN, with Bader's analysis of the density", "program": "our DFT code", "known_error": "In our tests on over 100 crystals, our DFT code's and VASP's mean charges of an element differed by 0.01 e in the median, and by about 0.3 e at most, in perchlorates, where our DFT code's match a calculation with all the electrons."}, "notes": ["A Bader charge is not an oxidation state: in a salt it's usually smaller, and in an alloy it also counts how the atoms share the space.", "Our own script averages the atoms' charges, and gives any maximum of the density on a bond between two like atoms of a non-metal or metalloid to those atoms.", "Electrons between the atoms, as in an electride, count as an atom's unless the density has a maximum there.", "The values leave out spin–orbit coupling.", "The remaining notes are on the crystal's structure and ground state.", "r²SCAN puts the magnetic metals Cr, Fe and Co too low in energy beside many of their compounds, so one that has been made can seem unstable, most of all where that element is among its competing phases."], "values": {"mean_charges_e": {"La": 0.9, "Co": -1.51, "Sn": -1.94}, "mean_basin_volumes_Å3": {"La": 27.6, "Co": 19.9, "Sn": 46.5}}, "structure": {"cell": {"a": 10.367}, "sites": [["La", "24e", 0.2526, 0, 0], ["Co", "4a", 0, 0, 0], ["Sn", "8c", 0.25, 0.25, 0.25]], "relaxed_in": "r²SCAN", "starting_structure": "a calculated one from the Alexandria database"}, "ground_state": {"method": "r²SCAN", "program": "our DFT code", "energy_above_hull_meV_per_atom": 10, "magnetic_order": "none"}, "run_times": {"this_property": ["Our DFT code, r²SCAN single point with Bader charges (9 atoms, 7×7×7 k-mesh): 21 s on 4 vCPUs (AMD EPYC)."]}}